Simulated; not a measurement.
{"formula": "Na9FeMo6O24", "space_group": "R-3", "property": "refractive index and optical absorption", "method": {"name": "r²SCAN+U by independent particles, moved to HSE06's gap, without excitons, local fields, phonons or spin–orbit coupling", "program": "dft", "known_error": "We have no test on magnets, and in our tests on 54 other crystals with direct gaps over 1.2 eV, it missed the refractive index measured below the gap by 3% on average."}, "notes": ["In a magnet one shift for all transitions is crude, and those within an ion's own shell, which colour many such crystals, are missing.", "The onsets share the error of HSE06's gap. In our tests on 44 magnetic insulators of 3d metals, HSE06 missed the measured gap, mostly an edge of absorption, by 0.7 eV on average, and was usually too wide.", "Coordinates of k are in the reciprocal axes of the conventional cell.", "The remaining notes are on the crystal's structure and ground state.", "In our tests on oxides, the gap in r²SCAN with a U missed measured ones by 0.5 eV on average, and was about as often too wide as too narrow.", "r²SCAN+U can choose the wrong magnetic order, or give one to a crystal that really has none."], "caution": "The crystal's structure or ground state is in some doubt; see the notes after the results.", "values": {"refractive_index_at_long_wavelengths": 1.83, "electronic_permittivity": 3.37, "refractive_index_at_589_nm": 1.88, "refractive_index_at_589_nm_by_polarisation": {"across c": 1.88, "along c": 1.87}, "birefringence_at_long_wavelengths": 0.015, "birefringence_at_589_nm": 0.016, "abbe_number": 27, "onset_of_direct_absorption_at_1_per_μm_eV": 4.3, "onset_above_band_gap_eV": 0.26, "onset_of_direct_absorption_at_10_per_μm_eV": 4.9, "direct_absorption_at_589_nm_per_μm": 0, "efficiency_of_an_ideal_solar_cell_0.5_μm_thick_by_direct_absorption_percent": 0.0}, "structure": {"cell": {"a": 14.76, "c": 19.106}, "sites": [["Na", "18f", 0.0295, 0.2378, 0.2467], ["Na", "18f", 0.0299, 0.2378, 0.051], ["Na", "18f", 0.0281, 0.2536, 0.451], ["Fe", "6c", 0, 0, 0.257], ["Mo", "18f", 0.0057, 0.1962, 0.6365], ["Mo", "18f", 0.0324, 0.2069, 0.8549], ["O", "18f", -0.0018, 0.4009, 0.4926], ["O", "18f", 0.0244, 0.6411, 0.9876], ["O", "18f", 0.0548, 0.8272, 0.4464], ["O", "18f", 0.0554, 0.9261, 0.3167], ["O", "18f", 0.0754, 0.2076, 0.9406], ["O", "18f", 0.0702, 0.1336, 0.7973], ["O", "18f", 0.0832, 0.5571, 0.2943], ["O", "18f", 0.0886, 0.5623, 0.8122]], "relaxed_in": "r²SCAN+U (U = 2.5 eV on Fe and 2.7 eV on Mo)", "starting_structure": "a calculated one from the Materials Project"}, "ground_state": {"method": "r²SCAN+U", "program": "dft", "energy_above_hull_meV_per_atom": 19, "magnetic_order": "ferromagnetic", "kind_of_order_is_decided_in_this_method": false}, "notes_on_the_results": {"notes": ["Every transition is moved up by 1.03 eV, which makes the least direct gap 4.30 eV, as in HSE06. The band gap in HSE06 is 4.05 eV, and without a phonon or the flip of a spin nothing is absorbed between the two.", "The transition across r²SCAN+U's least direct gap, at a point near k = (0.44, −0.33, 0.11), is weak: its Kane energy 2|p|²/m is 0.07 eV, as a mean over polarisations (0.04 across c and 0.11 along c). That is summed over the 6 transitions within about 0.03 eV of the lowest. The first transition at that point whose mean Kane energy is 1 eV or more lies 1.57 eV higher.", "The polarisations' onsets lie close together: their spread, from where one reaches 1 per μm to where all do, is 0.01 eV.", "Up to 11 eV, the mean ε₂, smoothed by 0.1 eV, has peaks of 5.4 at 6.4 eV and 5.4 at 9.1 eV.", "The remaining notes are on the crystal's structure and ground state.", "The magnetic order is undecided, since the lowest states are too close to rank with confidence. The spins lie 9.0 Å or more apart and hardly couple, so they would be paramagnetic at all but the lowest temperatures."]}, "run_times": {"this_property": ["HSE06 single point with band energies (80 atoms, 4 k-points, bands at 3 k-points, spin-polarised): 2.8 min on 32 vCPUs (Intel Xeon).", "r²SCAN+U single point with independent-particle optics (80 atoms, 32 k-points, 649 bands, k·p interpolation between the k-points, spin-polarised): 14 min on 16 vCPUs (Intel Xeon).", "r²SCAN+U single point with independent-particle optics (80 atoms, 32 k-points, 1 k-point for the optics, 197 empty bands, spin-polarised): 3.1 min on 16 vCPUs (AMD EPYC).", "Together these used 6.1 vCPU-hours."]}}